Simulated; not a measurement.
{"formula": "Ag2SbSeS2", "space_group": "Cmc2_1", "property": "optical response and colour of a metal", "method": {"name": "r²SCAN+rVV10", "program": "dft", "known_error": "In our tests on 21 metals, its reflectance near 633 nm missed the measured one by 4 percentage points in the median, but by 19 to 28 in copper, TiN and AuAl₂, and in an earlier test by 38 in VN."}, "notes": ["The spectrum is that of independent particles, without local fields or spin–orbit coupling. The free electrons' damping isn't calculated, but taken as 0.1 eV. The transitions between bands are smeared by 0.1 eV, and their lifetimes, which would smooth peaks and dips, are left out.", "A reflectance is a flat surface's at normal incidence, and the colour is that of its mirror reflection in daylight. They and ε are means over polarisations. The film is free-standing and has that mean ε, and the sunlight is AM1.5G. The sphere is far smaller than the wavelength, and a value for a range is a mean over photon energy.", "r²SCAN+rVV10 puts the filled d bands of Ag too high, so any transitions from them begin too low, in a true metal by some tenths of an eV.", "The lowest plasmon is taken as the first energy at which ε₁ rises through zero with an ε₂ under 2, or under 5 if that zero is sharp. The strongest peak of energy loss can lie far higher. Over 8 eV ε₁ often grazes zero, so the plasmon can be many eV wide, and another zero could have counted. Its energy hasn't been tested against measurement."], "values": {"unscreened_plasma_energy_of_free_electrons_eV": 1.31, "least_unscreened_plasma_energy_over_polarisations_eV": 0.37, "polarisation_of_plasmon_and_onset": "along c", "lowest_plasmon_eV": 15.5, "interband_onset_eV": null, "reflectance_percent": {"450 nm": 31, "550 nm": 28, "633 nm": 26, "650 nm": 25}, "permittivity_at_633_nm": {"ε1": 8.6, "ε2": 2.5}, "interband_ε2": {"0.5 eV": 6.6, "0.75 eV": 4.9, "1 eV": 4.1, "1.25 eV": 5.0, "1.5 eV": 2.7, "2 eV": 2.6, "3 eV": 6.2, "5 eV": 5.5}, "colour_CIELAB": {"L*": 59, "a*": -1, "b*": -5, "C*": 5}, "sunlight_absorbed_by_an_opaque_piece_percent": 73, "daylight_through_a_10_nm_film_percent": 62, "width_of_hyperbolic_range_eV": 0.09, "absorption_of_a_small_sphere_in_water_um2_per_um3": {"400 to 700 nm": 6.6, "700 to 1350 nm": 4.5}, "mean_interband_ε2_from_800_to_2500_nm": 4.5}, "structure": {"cell": {"a": 11.975, "b": 6.86, "c": 7.395}, "sites": [["Ag", "8b", 0.182, 0.2028, 0], ["Sb", "4a", 0, 0.2875, 0.4593], ["Se", "4a", 0, 0.3625, 0.85], ["S", "8b", 0.1624, 0.1339, 0.3295]], "relaxed_in": "r²SCAN+rVV10", "starting_structure": "a calculated one from the Alexandria database"}, "ground_state": {"method": "r²SCAN+rVV10", "program": "dft", "energy_above_hull_meV_per_atom": 119, "magnetic_order": "none"}, "notes_on_the_results": {"notes": ["The free electrons' plasma energy is 1.31 eV (0.4 along a, 0.7 along b and 2.1 along c). The plasmon is given for light polarised along c, where the crystal conducts best. That polarisation's ε₁ first rises through zero at 0.69 eV, but with an ε₂ of 7.4 that is too damped to count as a plasmon. The lowest zero that is sharp, or has little loss, is the plasmon at 15.50 eV.", "Up to 8 eV, the mean ε₂ of the transitions between bands has local peaks of 8.6 at 3.3 eV, 8.2 at 4.0 eV, 6.5 at 5.4 eV and 6.8 at 6.9 eV. For light polarised along c, the ε₂ of the transitions between bands is already over 1 at 0.3 eV, the lowest energy that is looked at, so no onset is given. A clear window, in which it stays under 1 just above the plasmon, is looked for only where the plasmon lies under 5 eV.", "Between 0.5 and 5 eV, a small sphere of it in water absorbs with its most prominent peak at 4.68 eV, where its cross-section for each volume is 46 μm² per μm³ and ε is 0.87 + 6.3i for the polarisation that absorbs most. The sphere's plasmon needs ε₁ near −3.5 and a small ε₂.", "From 0.3 eV, the lowest energy that is looked at, to 0.39 eV the crystal is hyperbolic: ε₁ is negative for one polarisation and positive for another, and in both larger in size than ε₂. The loss matters least at 0.30 eV, where ε is 11 + 4.9i along a, 6.6 + 11i along b and −32 + 26i along c. Its upper end is set by the negative ε₁, and just beyond it ε is −16 + 16i along c."]}, "run_times": {"this_property": ["r²SCAN+rVV10 single point with independent-particle optics (12 atoms, 240 k-points, 120-point k-mesh for the optics, 166 bands, k·p interpolation between the k-points): 64 s on 16 vCPUs (AMD EPYC)."]}}